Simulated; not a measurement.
{"formula": "Na6Ge2S7", "space_group": "C2/c", "property": "elastic stiffness", "method": {"name": "r²SCAN, from the stresses under strains of about 1% with the atoms relaxed, at 0 K", "program": "dft", "known_error": "In our tests of r²SCAN on semiconductors and insulators without moments, the bulk modulus was typically 6% from the measured one (167 crystals), and the shear modulus 4%, mostly too high (57)."}, "notes": ["The constants are the independent ones, in Voigt's notation, with x along a and y in the plane of a and b.", "The first three moduli are a polycrystal's, as Hill's means of Reuss's and Voigt's bounds, and they give the sound speeds and the Debye temperature. The hydrostatic bulk modulus is a single crystal's, in the limit of zero pressure. The minimum conductivity is Cahill's estimate of what vibrations alone would carry in the same solid fully disordered, at high temperature, and isn't the crystal's.", "An elastically stable crystal can still have unstable vibrations.", "The remaining notes are on the crystal's structure and ground state.", "The gap in r²SCAN is typically 20 to 30% too narrow, by our tests."], "values": {"bulk_modulus_GPa": 26.2, "shear_modulus_GPa": 13.1, "young_modulus_GPa": 33.6, "poisson_ratio": 0.29, "elastically_stable": true, "elastic_constants_GPa": {"C11": 35.4, "C12": 17.1, "C13": 21.0, "C22": 50.6, "C23": 16.9, "C33": 41.4, "C44": 15.5, "C55": 16.5, "C66": 13.1, "C15": -2.7, "C25": -2.1, "C35": 4.0, "C46": -3.1}, "density_g_per_cm3": 2.44, "hydrostatic_bulk_modulus_GPa": 26.1, "bulk_modulus_bounds_GPa": [26.1, 26.4], "shear_modulus_bounds_GPa": [12.3, 13.8], "universal_anisotropy_index": 0.64, "bulk_over_shear_modulus": 2.01, "young_moduli_along_x_y_z_GPa": [22.1, 40.5, 25.8], "linear_compressibilities_along_x_y_z_per_TPa": [16.6, 10.4, 11.4], "longitudinal_sound_speed_km_per_s": 4.23, "transverse_sound_speed_km_per_s": 2.32, "mean_sound_speed_km_per_s": 2.58, "debye_temperature_K": 270, "minimum_lattice_thermal_conductivity_W_per_m_K": 0.61}, "structure": {"cell": {"a": 9.084, "b": 10.458, "c": 15.064, "beta": 105}, "sites": [["Na", "4a", 0, 0, 0], ["Na", "4e", 0, 0.078, 0.25], ["Na", "8f", 0.1156, 0.3541, 0.5743], ["Na", "8f", 0.2287, 0.222, 0.8616], ["Ge", "8f", 0.1569, 0.4183, 0.3612], ["S", "4e", 0, 0.5379, 0.25], ["S", "8f", 0.0519, 0.2423, 0.3947], ["S", "8f", 0.1318, 0.1248, 0.679], ["S", "8f", 0.1969, 0.4372, 0.9727]], "relaxed_in": "r²SCAN", "starting_structure": "a measured one from the Crystallography Open Database"}, "ground_state": {"method": "r²SCAN", "program": "dft", "energy_above_hull_meV_per_atom": 0, "magnetic_order": "none"}, "run_times": {"this_property": ["r²SCAN relaxation in a fixed cell for the elastic constants, 9 runs (30 atoms, 30 k-points): from 15 s (3 steps) to 44 s (7 steps) on 16 vCPUs, summing to 4.1 min."]}}